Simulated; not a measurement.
{"formula": "Mo2TeSe3", "space_group": "P-6m2", "property": "relaxed structure and formation energy", "method": {"name": "r²SCAN+rVV10", "program": "dft", "known_error": "On layered crystals in our tests, it missed measured formation enthalpies by 0.08 eV per atom and volumes by 1.9% on average. Its competing phases and elements may have used any of our builds. Put on one zero, their energies agreed within 0.13 meV per atom in nine of ten, but about one magnetic run in fifty ended in another state."}, "notes": ["A learned potential took the relaxation's first steps, and DFT finished it. No distortion of lower symmetry was looked for, except any that an order of spins or orbitals brings, so the crystal may be unstable against one.", "The values with spin–orbit coupling rest on a further run, with no atom moved. All the others leave it out.", "The hull is built from a list of measured and predicted phases of these elements, in the same method. Most of those were relaxed by a learned potential and then loosely by DFT, which in a few left the potential's cell as it was.", "In our tests the cohesive energies of 22 transition metals missed by 0.4 eV per atom on average, and a compound carries its elements' errors in proportion.", "A label such as Mo1 counts that element's sites, in the structure's order.", "The formation energy is relative to bcc Mo, trigonal Te and trigonal Se.", "Without spin–orbit coupling, a narrow gap in r²SCAN+rVV10 of a compound of Sb, Te, Hg or Tl can be too wide as well as too narrow."], "caution": "Some of these results are doubtful; see the notes after them.", "structure": {"cell": {"a": 3.361, "c": 26.754}, "sites": [["Mo", "1a", 0, 0, 0], ["Mo", "1b", 0, 0, 0.5], ["Mo", "2h", "1/3", "2/3", 0.2428], ["Te", "2h", "1/3", "2/3", 0.4303], ["Se", "2g", 0, 0, 0.1815], ["Se", "2g", 0, 0, 0.3041], ["Se", "2h", "1/3", "2/3", 0.0613]], "relaxed_in": "r²SCAN+rVV10", "before_relaxation": {"source": "a calculated one from the Alexandria database", "space_group": "P-6m2", "cell": {"a": 3.379, "c": 28.726}, "sites": [["Mo", "1a", 0, 0, 0], ["Mo", "1b", 0, 0, 0.5], ["Mo", "2h", "1/3", "2/3", 0.2457], ["Te", "2h", "1/3", "2/3", 0.4345], ["Se", "2g", 0, 0, 0.1881], ["Se", "2g", 0, 0, 0.3033], ["Se", "2h", "1/3", "2/3", 0.0576]]}}, "values": {"formation_energy_eV_per_atom": -0.619, "energy_above_hull_meV_per_atom": 23, "cohesive_energy_eV_per_atom": 4.39, "band_gap_eV": 0.64, "gap_is_direct": false, "least_direct_gap_eV": 0.75, "density_g_per_cm3": 7.06, "volume_Å3_per_atom": 21.81, "magnetic_order": "none", "formation_energy_with_spin_orbit_eV_per_atom": -0.615, "band_gap_with_spin_orbit_eV": 0.63, "least_direct_gap_with_spin_orbit_eV": 0.63, "dimensions_of_bonding": 2, "is_polar": false, "nearest_neighbours_Å": {"Mo–Se": 2.54, "Mo–Te": 2.69}, "neighbours": {"Mo1 and Mo3": "6 Se at 2.54 Å and 6 Mo at 3.36 Å [MoSe₆ trigonal prism]", "Mo2": "6 Te at 2.69 Å and 6 Mo at 3.36 Å [MoTe₆ trigonal prism]", "Te": "3 Mo at 2.69 Å", "Se1, Se2 and Se3": "3 Mo at 2.54 Å"}, "lowest_mixture_of_other_formulas": [{"formula": "MoSe2", "space_group": "R3m", "share_of_atoms": 0.75, "formation_energy_eV_per_atom": -0.754, "structure_is_from": "the Materials Project"}, {"formula": "MoTe2", "space_group": "P6_3/mmc", "share_of_atoms": 0.25, "formation_energy_eV_per_atom": -0.306, "structure_is_from": "the Materials Project"}], "energy_above_that_mixture_meV_per_atom": 23}, "measured": ["Measured on TeMo2Se3 (alloy, P63/mmc): optical gap 1.42 eV (1 layer, photoluminescence peak)."], "notes_on_the_results": {"notes": ["With a gap as narrow as this crystal's, r²SCAN+rVV10 can put the wrong valley lowest, as it does in Ge.", "Through their 6 Se, Mo1 and Mo3 each share edges with 6 Mo. Through its 6 Te, Mo2 shares edges with 6 Mo.", "The strongest bonds, judged by their lengths, form layers, and the shortest contact between those is Se–Se at 3.76 Å.", "Another structure of this formula, one from the Materials Project in space group P3m1, lies 2 meV per atom below the crystal, which counts as a tie, and has nearly the same volume.", "No moments survive from a start with parallel spins.", "The band gap is indirect, from M to K. The least direct gap lies at K."]}, "run_times": {"relaxation_and_ground_state": ["The learned potential PET-MAD, first guess at the structure, which DFT may not use (12 atoms): 13 s on 4 vCPUs (AMD EPYC).", "r²SCAN+rVV10 single point, 3 runs (12 atoms): from 9 s (64 k-points) to 26 s (288 k-points) on 4 vCPUs (AMD EPYC), summing to 53 s.", "r²SCAN+rVV10 relaxation, 3 runs (12 atoms): from 10 s (242 k-points, 2 steps) to 15 s (81 k-points, 7 steps) on 16 vCPUs (AMD EPYC), summing to 38 s.", "r²SCAN+rVV10 single point with band energies (12 atoms, 162 k-points, bands at 66 k-points): 14 s on 16 vCPUs (AMD EPYC).", "r²SCAN+rVV10 single point with band energies, 2 runs (12 atoms, 162 k-points, bands at 15 k-points): 18 to 21 s each on 4 vCPUs (AMD EPYC).", "r²SCAN+rVV10+SOC single point with band energies (12 atoms, 64 k-points, bands at 9 k-points): 14 s on 16 vCPUs (AMD EPYC).", "Together these used 25 vCPU-minutes."]}}